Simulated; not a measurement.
{"formula": "CsYbGaS3", "space_group": "Cmcm", "property": "band gap", "method": {"name": "HSE06, without phonons or spin–orbit coupling", "program": "dft", "known_error": "In our tests on two compounds of divalent ytterbium, HSE06's gap without spin–orbit coupling was 0.3 and 0.85 eV narrower than the measured one."}, "notes": ["HSE06 with spin–orbit coupling isn't set up here for magnets.", "Spin–orbit coupling, which is left out, may change this gap.", "The remaining notes are on the crystal's structure and ground state.", "r²SCAN binds trivalent Yb too weakly, by about 0.6 eV for each Yb atom beyond its usual error, and divalent YbCl₂ by 0.4, in our tests against measurement."], "caution": "Some of these results are doubtful; see the notes after them.", "values": {"band_gap_eV": 0.76, "gap_type": "direct", "valence_top_at": "Γ", "conduction_bottom_at": "Γ", "least_direct_gap_eV": 0.76, "band_gap_with_spin_orbit_eV": null}, "structure": {"cell": {"a": 4.027, "b": 15.313, "c": 10.621}, "sites": [["Cs", "4c", 0, 0.2632, 0.25], ["Yb", "4a", 0, 0, 0], ["Ga", "4c", 0, 0.5407, 0.25], ["S", "4c", 0, 0.9523, 0.25], ["S", "8f", 0, 0.3831, 0.569]], "relaxed_in": "r²SCAN+rVV10", "starting_structure": "a calculated one from the Open Quantum Materials Database"}, "ground_state": {"method": "r²SCAN+rVV10", "program": "dft", "energy_above_hull_meV_per_atom": 72, "band_gap_eV": 0.0, "band_gap_with_spin_orbit_eV": 0.0, "magnetic_order": "ferromagnetic", "kind_of_order_is_decided_in_this_method": false}, "notes_on_the_results": {"notes": ["HSE06 loses the moments that r²SCAN+rVV10 has, so its result is for a state without any.", "The structure was relaxed as a metal's, since r²SCAN+rVV10 leaves it no gap.", "The remaining notes are on the crystal's structure and ground state.", "The magnetic order is undecided, since the lowest states are too close to rank with confidence. DFT often gives a metal weak moments that the real one lacks, so this one's may not be real.", "r²SCAN puts ytterbium's filled 4f states too high, which often closes a gap, and then makes its magnetic order unreliable. In that functional the crystal's electrons nearly fill whole bands, so the real one may well be a semiconductor.", "Spin–orbit coupling takes the ground state's density of states at the Fermi level from 0.55 to 1.43 per eV per atom. So large a change may come from a sharp peak, and is then unreliable.", "Its moment on Yb probably comes from its 4f states lying too high, since divalent Yb has none."]}, "run_times": {"this_property": ["HSE06 single point with band energies, 2 runs (12 atoms, 81 k-points, spin-polarised): 9.8 min (bands at 5 k-points) and 16 min (bands at 8 k-points) on 16 vCPUs (Intel Xeon)."]}}